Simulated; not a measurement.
{"formula": "KO3", "space_group": "I4/mcm", "property": "surface energy and band edges", "of": {"face": "(2 1 1)", "termination": "O, with 2 K at 0.62 Å beneath it as cut"}, "method": {"name": "r²SCAN on a slab, with HSE06 for the band edges that are marked so", "program": "dft", "known_error": "Magnets with a gap are untested, and on ten faces of other crystals ionisation energies were on average 0.8 eV too low in r²SCAN and 0.4 eV off in HSE06, and up to 1.7 and 1.1 too low."}, "notes": ["The slab was started in the crystal's magnetic order, and no other was tried at the face.", "The band edges are the crystal's own, and leave out the face's states in the gap.", "The cut breaks 15.5 K–O (2.84 to 2.85 Å) bonds per nm², for the two new faces together.", "The slab's atoms weren't shaken in DFT, so any distortion that orders the orbitals at the face may have been missed. In our tests with a U on six faces whose ions have a choice of orbitals, shaking lowered two surface energies, by 12 and 23%.", "The slab is bare and stoichiometric. A learned potential (PET-OMat) chose its cut and starting positions, from which r²SCAN relaxed it, with its middle held. A reconstruction may have been missed.", "The remaining notes are on the crystal's structure and ground state.", "Where the moments lie on non-metals, the gap in r²SCAN can be far narrower than a hybrid functional's.", "r²SCAN can choose the wrong magnetic order, or give one to a crystal that really has none."], "structure": {"cell": {"a": 8.614, "c": 7.066}, "sites": [["K", "4a", 0, 0, 0.25], ["K", "4b", 0, 0.5, 0.25], ["O", "8h", 0.22, 0.72, 0], ["O", "16k", 0.0665, 0.7507, 0]], "relaxed_in": "r²SCAN", "starting_structure": "a measured one from the Crystallography Open Database", "slab": {"atoms": 96, "thickness_A": 20.3, "surface_cell": {"a": 7.04, "b": 11.14, "gamma": 98.9}}}, "values": {"surface_energy_J_per_m2": 0.2, "ionisation_energy_eV": 5.43, "electron_affinity_eV": 3.7, "ionisation_energy_hse06_eV": 6.47, "electron_affinity_hse06_eV": 3.12, "gap_at_face_eV": 1.4, "filled_surface_states_above_valence_top_eV": 0.33, "tensile_surface_stress_averaged_over_directions_N_per_m": 0.1, "outer_atoms_move_out_from_slab_middle_A": {"O": 0.08}}, "ground_state": {"method": "r²SCAN", "program": "dft", "energy_above_hull_meV_per_atom": 45, "magnetic_order": "antiferromagnetic"}, "run_times": {"this_property": ["The learned potential PET-OMat, first guess at the structure, which DFT may not use (16 atoms): 7 s on 4 vCPUs (Intel Xeon).", "The learned potential PET-OMat, screening and relaxations of candidate slabs, 3 runs (at most 96 atoms): from 58 s (1 face) to 6.3 min (12 faces) on 16 vCPUs, summing to 9.7 min.", "r²SCAN relaxation in a fixed cell, 6 runs (spin-polarised, cell with vacuum): from 24 s (32 atoms, 9 k-points, 6 steps) to 3.1 min (96 atoms, 6 k-points, 4 steps) on 16 vCPUs (Intel Xeon), summing to 8.7 min.", "r²SCAN single point, 8 runs (spin-polarised, cell with vacuum): from 15 s (32 atoms, 4 k-points) to 89 s (96 atoms, 6 k-points) on 16 vCPUs (Intel Xeon), summing to 6.1 min.", "r²SCAN single point, 4 runs (spin-polarised): from 17 s (16 atoms, 36 k-points) to 42 s (32 atoms, 4 k-points, cell with vacuum) on 4 vCPUs (Intel Xeon), summing to 1.8 min.", "r²SCAN single point with band energies, 3 runs (spin-polarised, cell with vacuum): from 57 s (48 atoms, 9 k-points, bands at 20 k-points) to 3.6 min (96 atoms, 6 k-points, bands at 17 k-points) on 16 vCPUs, summing to 6.5 min.", "r²SCAN single point with band energies (16 atoms, 3×3×3 k-mesh, bands at 1 k-point, spin-polarised): 12 s on 4 vCPUs (Intel Xeon).", "HSE06 single point with band energies (16 atoms, 3×3×3 k-mesh, bands at 3 k-points, spin-polarised): 30 s on 16 vCPUs (Intel Xeon).", "HSE06 single point, 3 runs (4 k-points, spin-polarised, cell with vacuum): from 70 s (32 atoms) to 3.3 min (64 atoms) on 16 vCPUs (Intel Xeon), summing to 5.6 min.", "Together these used 10 vCPU-hours.", "These runs were for 3 cuts of its faces together."]}}